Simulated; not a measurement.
{"formula": "Lu4Zr3O12", "space_group": "P-1", "property": "effective masses", "method": {"name": "r²SCAN without spin–orbit coupling or phonons, as the bare bands' conductivity masses, averaged over each edge's carriers at 300 K", "program": "The DFT code and BoltzTraP2 26.3.1"}, "notes": ["A carrier's mass is the harmonic mean over directions.", "The distance to the next band is the least at one k-point, among the states within 0.1 eV of the edge.", "r²SCAN puts lutetium's filled 4f level too high, so it may form the valence top here or mix into it, where a real crystal's doesn't.", "Coordinates of k are in the reciprocal axes of the conventional cell.", "The remaining notes are on the crystal's structure and ground state.", "The gap in r²SCAN is typically 20 to 30% too narrow, by our tests."], "caution": "Some of these results are doubtful; see the notes after them.", "values": {"electron_mass_mₑ": 8.7, "electron_masses_by_direction_mₑ": {"at 8° from b": 3.9, "at 8° from the normal to the ab plane": 15, "at 8° from a": 42}, "electron_density_of_states_mass_mₑ": 8.7, "effective_density_of_conduction_states_at_300_K_per_cm3": 6.5e+20, "conduction_bottom_at": "near k = (0.13, 0.02, 0.29)", "distance_to_the_next_conduction_band_eV": 0.05, "hole_mass_mₑ": 12, "hole_masses_by_direction_mₑ": {"at 26° from [11−1]": 8.3, "at 12° from [111]": 14, "at 20° from [1−10]": 18}, "hole_density_of_states_mass_mₑ": 11, "effective_density_of_valence_states_at_300_K_per_cm3": 9.2e+20, "valence_top_at": "near k = (0.13, 0.36, −0.39)", "distance_to_the_next_valence_band_eV": 0.0}, "structure": {"cell": {"a": 6.292, "b": 6.35, "c": 12.623, "alpha": 99.37, "beta": 99.32, "gamma": 99.41}, "sites": [["Lu", "2i", 0.1103, 0.1357, 0.403], ["Lu", "2i", 0.1888, 0.3908, 0.6817], ["Lu", "2i", 0.2001, 0.389, 0.1814], ["Lu", "2i", 0.3588, 0.6901, 0.9466], ["Zr", "2i", 0.1087, 0.1436, 0.9059], ["Zr", "2i", 0.3545, 0.6778, 0.4462], ["Zr", "2i", 0.4931, 0.9944, 0.7481], ["O", "2i", 0.0695, 0.8297, 0.9623], ["O", "2i", 0.0717, 0.4174, 0.8415], ["O", "2i", 0.0868, 0.8198, 0.4624], ["O", "2i", 0.0883, 0.4303, 0.3417], ["O", "2i", 0.179, 0.058, 0.7141], ["O", "2i", 0.1817, 0.0413, 0.2044], ["O", "2i", 0.3154, 0.4108, 0.0318], ["O", "2i", 0.3257, 0.425, 0.5353], ["O", "2i", 0.4214, 0.6909, 0.2897], ["O", "2i", 0.4245, 0.6806, 0.7787], ["O", "2i", 0.4281, 0.0808, 0.9075], ["O", "2i", 0.4613, 0.1023, 0.4114]], "relaxed_in": "r²SCAN", "starting_structure": "a calculated one from the Materials Project"}, "ground_state": {"method": "r²SCAN", "program": "dft", "energy_above_hull_meV_per_atom": 0, "magnetic_order": "none"}, "notes_on_the_results": {"notes": ["HSE06 puts the valence top at zone-boundary point k = (0.5, 0, −0.5), so the holes' masses may differ from these."], "on_the_method": {"known_error": "We have no test on bands as narrow as its electrons' and holes', whose masses depend strongly on the functional, and whose real carriers often hop as small polarons."}}, "run_times": {"this_property": ["r²SCAN single point with band energies, 6 runs (38 atoms, 24 k-points): from 10 s (bands at 2 k-points) to 2.1 min (bands at 320 k-points) on 16 vCPUs, summing to 6.0 min.", "BoltzTraP2, band interpolation and Boltzmann transport (38 atoms, 16 bands, 348 irreducible k-points): 13 s on 4 vCPUs (AMD EPYC).", "Together these used 97 vCPU-minutes."]}}